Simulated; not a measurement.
{"formula": "ZrCoGa5", "space_group": "P4/mmm", "property": "orbital make-up of the electronic states", "method": {"name": "r²SCAN, with Löwdin's projections of the states", "program": "our DFT code", "known_error": "In our tests on 61 crystals, our DFT code and VASP agreed within 0.05 eV on a centre and 1 point on a share nine times in ten, but another choice of orbitals often changes a share by 10 to 60% of itself, and typically moves a centre by 0.1 eV, or by 0.3 for an early metal's d and 0.7 for a metal's p."}, "notes": ["Our DFT code projects the states on free atoms' orbitals, made orthogonal by Löwdin's method, and our own script averages over energy, so counts and shares are approximate.", "A shell's centre is the mean energy of the middle 80% of its filled states, over all its element's atoms, and its marks are the means around their 10% and 90% points. Its count includes its share of the bonds, so a formally empty shell has one too.", "Energies are from the Fermi level, and states are counted down to −12 eV, or −17 for Zr 4d, Ga 4s and Ga 4p. A shell may have gaps between its marks, so its centre is a mean and needn't be a level. Weight in a distant band can pull a mark far out, and the centre too.", "Densities of states are of both spins, and are converged to about 5%, except beside narrow peaks and in dips. Those at the Fermi level are averaged over about 0.1 eV, so beside a steep edge they take in its tail.", "The rest of the states lies in shells that aren't named, such as most elements' outer s, or in no orbital, as between the atoms. Most metals' empty p shells aren't projected on, so their neighbours' counts and shares take in part of that weight."], "structure": {"cell": {"a": 4.094, "c": 6.609}, "sites": [["Zr", "1a", 0, 0, 0], ["Co", "1b", 0, 0, 0.5], ["Ga", "1c", 0.5, 0.5, 0], ["Ga", "4i", 0, 0.5, 0.3061]], "relaxed_in": "r²SCAN", "starting_structure": "a calculated one from the Materials Project"}, "values": {"filled_shells": {"Zr 4d": {"electrons_per_atom": 3.3, "centre_eV": -3.06, "lower_mark_eV": -7.0, "upper_mark_eV": -0.7}, "Co 3d": {"electrons_per_atom": 8.0, "centre_eV": -2.08, "lower_mark_eV": -3.7, "upper_mark_eV": -0.9}, "Ga 4s": {"electrons_per_atom": 1.0, "centre_eV": -7.18, "lower_mark_eV": -10.5, "upper_mark_eV": -3.4}, "Ga 4p": {"electrons_per_atom": 2.1, "centre_eV": -4.3, "lower_mark_eV": -9.1, "upper_mark_eV": -1.3}}, "states_at_the_fermi_level_per_eV_per_atom": 0.32, "mean_states_per_eV_per_atom_in_ranges_from_the_fermi_level": {"−1.5 to 0 eV": 0.39, "−0.3 to 0 eV": 0.3, "0 to 0.3 eV": 0.39, "0 to 1.5 eV": 0.46}, "shares_at_the_fermi_level_percent": {"Ga 4p": 37, "Co 3d": 25, "Zr 4d": 24, "Ga 4s": 10, "the rest": 4}, "states_at_the_fermi_level_per_eV_per_atom_of_its_element": {"Zr 4d": 0.54, "Co 3d": 0.55, "Ga 4s": 0.044, "Ga 4p": 0.16}}, "ground_state": {"method": "r²SCAN", "program": "our DFT code", "energy_above_hull_meV_per_atom": 0, "magnetic_order": "none"}, "notes_on_the_results": {"notes": ["Within 1.5 eV of the Fermi level the density of states, per eV and atom and averaged over about 0.1 eV, is highest (0.66) at the lower end of that range. Within 1.5 eV of the Fermi level it is lowest (0.25) at −0.35 eV."]}, "run_times": {"this_property": ["Our DFT code, r²SCAN single point with density of states (7 atoms, 486 k-points, 2,560-point k-mesh for the density of states): 35 s on 4 vCPUs (AMD EPYC)."]}}